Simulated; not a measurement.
{"formula": "KTlSc2S4", "space_group": "P-6m2", "property": "effective masses", "method": {"name": "r²SCAN without spin–orbit coupling or phonons, as the bare bands' conductivity masses, averaged over each edge's carriers at 300 K", "program": "The DFT code and BoltzTraP2 26.3.1", "known_error": "Without spin–orbit coupling, masses in compounds of Tl, Pb, Bi, Po or At can be far off, and in our tests on two lead chalcogenides were about four times the measured ones or more."}, "notes": ["A carrier's mass is the harmonic mean over directions.", "The distance to the next band is the least at one k-point, among the states within 0.1 eV of the edge.", "Spin–orbit coupling on its heavy atoms can change the masses markedly.", "Coordinates of k are in the reciprocal axes of the conventional cell.", "The remaining notes are on the crystal's structure and ground state.", "The gap in r²SCAN is typically 20 to 30% too narrow, by our tests.", "With spin–orbit coupling a gap in r²SCAN is usually too narrow, so it needn't be nearer the real one than the gap without."], "structure": {"cell": {"a": 3.804, "c": 14.75}, "sites": [["K", "1a", 0, 0, 0], ["Tl", "1d", "1/3", "2/3", 0.5], ["Sc", "2i", "2/3", "1/3", 0.2473], ["S", "2g", 0, 0, 0.3426], ["S", "2h", "1/3", "2/3", 0.1517]], "relaxed_in": "r²SCAN", "starting_structure": "a calculated one from the Open Quantum Materials Database"}, "values": {"electron_mass_mₑ": 0.96, "electron_masses_by_direction_mₑ": {"in the ab plane": 0.74, "along c": 2.5}, "electron_density_of_states_mass_mₑ": 2.1, "effective_density_of_conduction_states_at_300_K_per_cm3": 7.5e+19, "conduction_bottom_at": "M", "distance_to_the_next_conduction_band_eV": 0.01, "hole_mass_mₑ": 0.82, "hole_masses_by_direction_mₑ": {"in the ab plane": 2.1, "along c": 0.37}, "hole_density_of_states_mass_mₑ": 1.8, "effective_density_of_valence_states_at_300_K_per_cm3": 6.2e+19, "valence_top_at": "near k = (0.04, 0, 0.5)", "distance_to_the_next_valence_band_eV": 0.34}, "ground_state": {"method": "r²SCAN", "program": "dft", "energy_above_hull_meV_per_atom": 2, "magnetic_order": "none"}, "run_times": {"this_property": ["r²SCAN single point with band energies, 3 runs (8 atoms, 72 k-points): from 3 s (bands at 1 k-point) to 13 s (bands at 10 k-points) on 4 vCPUs, summing to 24 s.", "r²SCAN single point with band energies, 4 runs (8 atoms, 72 k-points): from 6 s (bands at 320 k-points) to 10 s (bands at 180 k-points) on 16 vCPUs, summing to 32 s.", "BoltzTraP2, band interpolation and Boltzmann transport (8 atoms, 8 bands, 408 irreducible k-points): 26 s on 4 vCPUs (Intel Xeon).", "Together these used 12 vCPU-minutes."]}}